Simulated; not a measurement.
{"series": "Capture at the levels of Hf_Si–Mg_Si in α-quartz SiO₂", "what_changes": "the charge", "about": "These values are gathered from the members' own records, and the series may have further members that aren't given here. A pair of members is compared in the methods that have both. The methods disagree on it if two put it in opposite orders, each by more than any stated margin, and it's otherwise too close to tell if one is within that margin. Signs are counted likewise. A percentage is null where the mean size is within the margin. Agreement between methods doesn't show that they're right.", "quantities": [{"quantity": "the level above the valence band, in eV", "methods_and_checks": ["DFT, in supercells of 120 to 224 sites, with the screened hybrid HSE06, r²SCAN with 1/ε∞ of exact exchange (DD-r²SCAN), the middle-range hybrid HISS and plain r²SCAN. Each has its own band edges and its own curves, along the line between the two charges' minima. A small v is a vacancy. HSE06's levels passed their lab check, missing 55 measured ones, mostly in Si, Ge and GaN, by 0.13 eV on average (10% of the gap), while HISS's and r²SCAN's failed it. HSE06's differences within a host missed by 0.14 eV, nearly their own mean size, its only three in oxides were about 0.4 eV too shallow, and no gate oxide or silicon nitride was checked."], "members": [{"member": "(0/-1)", "note": "Its own record has further notes. In Hf_Si–Mg_Si(0), Mg has left its site.", "HSE06": 3.58, "DD-r²SCAN": 4.94, "HISS": 4.23, "r²SCAN": 2.45}, {"member": "(-1/-2)", "note": "Its own record has further notes.", "HSE06": 3.62, "DD-r²SCAN": 5.53, "HISS": 4.39, "r²SCAN": 2.81}], "agreement": {"margin": 0.03, "all methods": {"on_each_member's_sign": {"disagree": 0}, "on_each_pair's_order": {"disagree": 0}}, "DD-r²SCAN against HSE06": {"on_each_member's_sign": {"disagree": 0}, "on_each_pair's_order": {"disagree": 0}, "mean_difference": 1.64, "mean_absolute_difference_as_percent_of_the_mean_size": 45.4, "mean_absolute_difference_in_changes_between_members_as_percent_of_their_mean_size": 1375.0}, "HISS against HSE06": {"on_each_member's_sign": {"disagree": 0}, "on_each_pair's_order": {"disagree": 0}, "mean_difference": 0.71, "mean_absolute_difference_as_percent_of_the_mean_size": 19.7, "mean_absolute_difference_in_changes_between_members_as_percent_of_their_mean_size": 300.0}, "r²SCAN against HSE06": {"on_each_member's_sign": {"disagree": 0}, "on_each_pair's_order": {"disagree": 0}, "mean_difference": -0.97, "mean_absolute_difference_as_percent_of_the_mean_size": 26.9, "mean_absolute_difference_in_changes_between_members_as_percent_of_their_mean_size": 800.0}}}, {"quantity": "the mean of the two charges' relaxation energies, in eV", "methods_and_checks": ["DFT, in supercells of 120 to 224 sites, with the screened hybrid HSE06, r²SCAN with 1/ε∞ of exact exchange (DD-r²SCAN), the middle-range hybrid HISS and plain r²SCAN. Each has its own band edges and its own curves, along the line between the two charges' minima. A small v is a vacancy. These missed their lab check: 20 in HSE06, mostly in GaN, were too large by 0.17 eV on average (53% of their mean), as an offset and not a factor, though changes within a host were good to 28%."], "members": [{"member": "(0/-1)", "note": "Its own record has further notes. In Hf_Si–Mg_Si(0), Mg has left its site.", "HSE06": 4.05, "DD-r²SCAN": 5.03, "HISS": 4.8, "r²SCAN": 3.39}, {"member": "(-1/-2)", "note": "Its own record has further notes.", "HSE06": 1.64, "DD-r²SCAN": 1.73, "r²SCAN": 1.41}]}, {"quantity": "the classical barrier to capturing an electron, in eV, where the level is in the gap and the curves give one under 2.5", "methods_and_checks": ["DFT, in supercells of 120 to 224 sites, with the screened hybrid HSE06, r²SCAN with 1/ε∞ of exact exchange (DD-r²SCAN), the middle-range hybrid HISS and plain r²SCAN. Each has its own band edges and its own curves, along the line between the two charges' minima. A small v is a vacancy. These missed their lab check: half of 16 in HSE06 were 0.12 to 2.3 eV where the measured activation energy is under 0.09, so a high one doesn't show that the real capture is slow."], "members": [{"member": "(0/-1)", "note": "Its own record has further notes. In Hf_Si–Mg_Si(0), Mg has left its site. HSE06's, DD-r²SCAN's, HISS's and r²SCAN's rest on an extended curve.", "HSE06": 0.02, "DD-r²SCAN": 0.0, "HISS": 0.02, "r²SCAN": 0.01}, {"member": "(-1/-2)", "note": "Its own record has further notes."}]}]}